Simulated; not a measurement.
{"material": "amorphous SiO₂/largely crystalline HfO₂ with an oxide layer of 50% Ba and 50% Pa", "family": "dipole layers between amorphous silica and largely crystalline hafnia", "design": {"dopant": "Ba", "codopant": "Pa", "share": 50}, "added_cations_1e14_per_cm2": {"Ba": 3.63, "Pa": 3.63}, "method": "Learned potentials made this structure. NEP89 quenched the two films, and PET-MAD relaxed them, and then, with every mass set to 25 u, melted the middle of the stack at 5000 K, held it at 3200 K for 4.5 ps, cooled it to 1400 K in 9 ps and then to 100 K, and relaxed it. r²SCAN at 500 eV (PAW, Γ point, dipole correction) then relaxed it for up to 12 steps, towards 0.12 eV/Å. Atoms tagged 0 stayed where the potentials put them, and those tagged 2 moved as one body. The undoped stacks' and crystalline oxides' values were calculated beforehand in the DFT code, with the same PAW files. A threshold shift is the vacuum step of a blank, which is the same stack with a layer of HfO₂, less this stack's.", "check_against_measurements": "This method missed its check: for six elements, differences between mean shifts were 0.32 V off, where 0.25 was allowed and predicting no change gives 0.44. That supports a large change's direction, and not its size. The other quantities are unchecked. No measured shift was compared for Ba. No measured shift was compared for Pa.", "limits": "There is no silicon channel, gate metal or fixed charge, and the layer was put at the interface by hand. The potentials have no explicit long-range electrostatics. PET-MAD's energies favour large dipoles more than r²SCAN's do, so it probably exaggerates differences between layers. The slab's free faces can set its gap. The melt's height is fixed by an assumed volume for each oxide, which the added thickness mostly repeats.", "note": "This is one small glass. Its step scatters from glass to glass by 0.6 to 1.2 V, depending on the layer, so only the mean of many is a prediction. A state's shares are as the DFT code divides it among the atoms, and another division would give other shares.", "zero_of_the_shifts": "The blank only adds HfO₂ to HfO₂, which should shift nothing, yet its vacuum step lies 0.26 ± 0.05 V from that of the stack with no layer, for an unknown cause. So the zero of these shifts is unsure by about that much, and those from the blank were mostly more negative than the measured ones.", "threshold_shift_of_all_cells_V": {"mean": -0.665, "standard_error": 0.073, "cells": 128, "mean_from_the_stack_with_no_layer": -0.401}, "r2SCAN": {"vacuum_step_hafnia_less_silica_eV": -0.056, "slab_gap_eV": 2.352, "highest_filled_state_shares": {"O": 0.94, "Si": 0.01, "Hf": 0.04, "Pa": 0.01, "Ba": 0.01}, "lowest_empty_state_shares": {"O": 0.1, "Si": 0.0, "Hf": 0.0, "Pa": 0.9, "Ba": 0.0}, "threshold_shift_V": -1.888, "largest_force_left_eV_per_angstrom": 0.05, "dopants": {"Ba": {"effective_coordination_number": 5.41, "oxygen_bond_angstrom": 2.739, "share_of_its_oxygens_on_Si": 0.55, "share_of_its_oxygens_on_Hf": 0.45}, "Pa": {"effective_coordination_number": 5.34, "oxygen_bond_angstrom": 2.168, "share_of_its_oxygens_on_Si": 0.43, "share_of_its_oxygens_on_Hf": 0.48}}, "Si_O_Si_bridges": 42, "oxygens_on_one_Si": 13, "O_O_bonds": 0}, "structure_from_the_learned_potentials": {"cell_angstrom": [10.5, 10.5, 30.0], "elements": "O O O O O Si Si O Si Si Si Si O O O O O O Si O O O Si O Si Si O Si Si O O O O O O Si O O O O Si O O O O Si Si Si O O O Si Si Si O O O O O O O Si O O O Si O O Si Si O O Hf Hf O Hf Hf O Hf O O O O O Hf O O O O Hf O O Hf Hf Hf Hf Hf O Hf O O Hf Hf O O O O O O O O Hf O O Hf O Hf O O O O O Hf O O Hf O O O O O Hf O O O O Hf O Hf O O O Hf O O O Pa Ba Ba O Pa O Pa O O O O O O O Pa Ba O O Ba O", "tags": "1110001010101101001111000100110001011100111010110101001111011100011100002121211222111211111221211111222121112222222222212111111221222111211212221111111111111111111111", "positions_angstrom": [[7.623, 0.667, 9.976], [1.241, 7.737, 9.947], [9.884, 8.112, 12.559], [3.056, 2.138, 5.424], [9.836, 2.84, 7.717], [6.588, 8.017, 8.673], [9.116, 6.929, 13.338], [6.633, 6.939, 7.469], [2.714, 8.291, 9.508], [5.746, 5.693, 6.981], [6.182, 3.364, 11.388], [9.728, 3.36, 6.162], [9.508, 9.537, 10.622], [2.308, 10.46, 17.204], [7.892, 8.933, 8.519], [2.213, 2.329, 11.575], [4.562, 0.267, 6.591], [6.863, 2.815, 7.657], [7.695, 6.172, 10.886], [10.314, 3.199, 11.974], [7.159, 4.613, 10.927], [6.616, 7.112, 10.061], [1.737, 2.535, 6.258], [1.404, 1.349, 7.334], [3.181, 6.99, 6.837], [0.305, 6.372, 10.063], [0.522, 5.616, 8.666], [4.098, 9.515, 7.458], [9.661, 9.786, 12.384], [3.816, 0.505, 12.452], [2.936, 9.624, 8.609], [5.341, 8.984, 8.347], [10.031, 4.957, 6.287], [0.288, 0.535, 12.164], [1.696, 6.51, 6.436], [0.662, 1.902, 11.398], [3.573, 8.556, 10.886], [1.822, 4.131, 13.433], [3.284, 7.019, 8.471], [5.412, 4.876, 8.343], [3.503, 7.742, 14.078], [0.454, 1.751, 9.814], [5.079, 3.864, 12.449], [1.871, 3.975, 7.026], [2.438, 1.082, 14.861], [6.883, 3.196, 6.062], [0.534, 4.552, 12.569], [0.263, 2.348, 17.299], [3.531, 8.483, 6.335], [1.803, 2.858, 17.014], [0.426, 2.668, 5.302], [4.4, 9.591, 11.993], [5.512, 3.273, 8.457], [0.095, 1.511, 8.289], [9.191, 6.386, 10.274], [7.718, 6.605, 12.444], [1.013, 5.48, 11.24], [9.96, 5.519, 13.292], [6.562, 4.777, 5.932], [6.806, 2.015, 12.023], [8.091, 10.375, 12.56], [8.682, 10.083, 9.366], [9.449, 0.382, 8.191], [4.343, 6.039, 6.257], [8.344, 2.953, 5.454], [7.066, 0.489, 11.478], [5.406, 2.926, 10.015], [4.631, 8.687, 13.308], [0.892, 5.282, 7.127], [4.426, 1.811, 6.215], [4.299, 2.592, 7.638], [5.72, 2.302, 5.367], [7.371, 1.786, 24.268], [0.487, 2.94, 20.611], [2.118, 0.642, 24.688], [0.502, 7.995, 20.511], [3.87, 1.792, 24.268], [5.635, 9.534, 21.034], [9.254, 0.201, 19.352], [2.115, 5.896, 24.696], [0.368, 3.046, 22.689], [9.118, 8.335, 24.637], [7.227, 3.988, 18.982], [0.499, 9.499, 19.197], [3.839, 3.071, 20.492], [5.623, 0.642, 24.691], [3.873, 9.529, 19.142], [10.153, 6.836, 19.151], [5.194, 0.398, 17.106], [7.381, 2.754, 20.568], [9.238, 1.669, 20.764], [0.365, 5.571, 22.881], [3.866, 7.046, 24.265], [2.166, 0.2, 19.36], [9.118, 9.703, 23.159], [5.75, 5.503, 19.252], [7.134, 8.093, 20.593], [5.659, 4.24, 21.048], [9.115, 4.929, 18.871], [0.482, 4.238, 19.152], [9.116, 5.894, 24.698], [0.367, 1.788, 24.268], [5.619, 9.707, 23.163], [5.535, 1.773, 20.691], [5.618, 5.898, 24.695], [2.163, 6.953, 20.368], [2.176, 9.441, 21.06], [2.175, 4.151, 21.125], [7.37, 0.32, 22.87], [5.617, 3.084, 24.643], [9.119, 3.08, 24.651], [2.117, 9.709, 23.159], [2.115, 8.337, 24.631], [0.367, 8.297, 22.678], [7.368, 7.043, 24.268], [0.367, 0.324, 22.873], [9.118, 4.453, 23.176], [7.377, 3.043, 22.689], [5.614, 8.338, 24.637], [3.765, 1.63, 18.823], [3.869, 8.298, 22.679], [8.924, 9.774, 17.508], [3.468, 1.594, 16.699], [2.125, 1.677, 20.718], [7.686, 6.506, 19.512], [5.514, 0.371, 19.247], [0.341, 8.052, 16.441], [7.373, 8.292, 22.681], [3.867, 5.57, 22.882], [4.139, 4.32, 18.929], [3.871, 0.324, 22.875], [5.618, 4.458, 23.173], [2.12, 3.083, 24.643], [7.423, 1.111, 19.077], [9.072, 4.205, 20.966], [0.399, 1.497, 18.782], [0.366, 7.045, 24.265], [8.52, 7.159, 14.784], [3.82, 8.035, 20.553], [9.117, 0.637, 24.689], [8.975, 9.232, 20.831], [7.37, 5.57, 22.881], [2.115, 4.456, 23.172], [3.87, 3.046, 22.686], [9.888, 9.939, 14.142], [10.392, 1.197, 16.189], [3.308, 2.411, 13.414], [7.742, 0.751, 15.722], [3.685, 5.573, 11.085], [6.816, 8.798, 15.992], [8.801, 7.72, 17.028], [4.395, 2.724, 15.202], [0.971, 9.873, 15.477], [4.004, 7.502, 15.623], [9.428, 3.23, 17.463], [8.983, 5.763, 17.005], [3.705, 6.326, 13.361], [5.507, 6.885, 20.834], [6.646, 8.978, 18.802], [5.821, 9.966, 11.308], [5.25, 8.332, 17.194], [6.1, 5.77, 14.667], [2.119, 8.558, 14.134], [4.25, 7.068, 18.686], [2.098, 5.674, 17.911], [6.213, 6.369, 17.247]]}, "structure_after_r2SCAN": {"cell_angstrom": [10.5, 10.5, 30.0], "elements": "O O O O O Si Si O Si Si Si Si O O O O O O Si O O O Si O Si Si O Si Si O O O O O O Si O O O O Si O O O O Si Si Si O O O Si Si Si O O O O O O O Si O O O Si O O Si Si O O Hf Hf O Hf Hf O Hf O O O O O Hf O O O O Hf O O Hf Hf Hf Hf Hf O Hf O O Hf Hf O O O O O O O O Hf O O Hf O Hf O O O O O Hf O O Hf O O O O O Hf O O O O Hf O Hf O O O Hf O O O Pa Ba Ba O Pa O Pa O O O O O O O Pa Ba O O Ba O", "tags": "1110001010101101001111000100110001011100111010110101001111011100011100002121211222111211111221211111222121112222222222212111111221222111211212221111111111111111111111", "positions_angstrom": [[7.634, 0.69, 9.948], [1.238, 7.73, 9.937], [9.886, 8.09, 12.494], [3.056, 2.138, 5.424], [9.836, 2.84, 7.717], [6.588, 8.017, 8.673], [9.11, 6.932, 13.306], [6.633, 6.939, 7.469], [2.71, 8.293, 9.511], [5.746, 5.693, 6.981], [6.183, 3.36, 11.371], [9.728, 3.36, 6.162], [9.517, 9.534, 10.592], [2.294, 10.478, 17.081], [7.892, 8.933, 8.519], [2.206, 2.356, 11.556], [4.562, 0.267, 6.591], [6.863, 2.815, 7.657], [7.682, 6.165, 10.865], [10.297, 3.189, 11.984], [7.154, 4.602, 10.891], [6.6, 7.109, 10.052], [1.737, 2.535, 6.258], [1.404, 1.349, 7.334], [3.181, 6.99, 6.837], [0.284, 6.376, 10.061], [0.522, 5.616, 8.666], [4.098, 9.515, 7.458], [9.659, 9.774, 12.356], [3.839, 0.533, 12.368], [2.936, 9.624, 8.609], [5.341, 8.984, 8.347], [10.031, 4.957, 6.287], [0.294, 0.524, 12.119], [1.696, 6.51, 6.436], [0.658, 1.908, 11.39], [3.579, 8.56, 10.867], [1.816, 4.128, 13.422], [3.284, 7.019, 8.471], [5.412, 4.876, 8.343], [3.514, 7.736, 13.964], [0.455, 1.785, 9.802], [5.065, 3.853, 12.416], [1.871, 3.975, 7.026], [2.495, 1.083, 14.754], [6.883, 3.196, 6.062], [0.518, 4.547, 12.569], [0.256, 2.365, 17.167], [3.531, 8.483, 6.335], [1.802, 2.878, 16.908], [0.426, 2.668, 5.302], [4.414, 9.602, 11.945], [5.512, 3.273, 8.457], [0.095, 1.511, 8.289], [9.166, 6.382, 10.228], [7.716, 6.587, 12.419], [0.977, 5.463, 11.226], [9.948, 5.516, 13.289], [6.562, 4.777, 5.932], [6.812, 2.015, 12.004], [8.086, 10.361, 12.508], [8.678, 10.085, 9.358], [9.449, 0.382, 8.191], [4.343, 6.039, 6.257], [8.344, 2.953, 5.454], [7.066, 0.492, 11.443], [5.402, 2.906, 10.004], [4.668, 8.712, 13.262], [0.892, 5.282, 7.127], [4.426, 1.811, 6.215], [4.299, 2.592, 7.638], [5.72, 2.302, 5.367], [7.331, 1.788, 24.12], [0.454, 2.96, 20.467], [2.078, 0.645, 24.54], [0.455, 8.013, 20.364], [3.83, 1.795, 24.12], [5.601, 9.544, 20.888], [9.223, 0.214, 19.223], [2.075, 5.898, 24.548], [0.328, 3.048, 22.541], [9.078, 8.338, 24.489], [7.186, 3.989, 18.82], [0.471, 9.526, 19.076], [3.806, 3.094, 20.351], [5.583, 0.644, 24.543], [3.848, 9.532, 18.998], [10.09, 6.899, 18.958], [5.167, 0.374, 16.974], [7.345, 2.766, 20.426], [9.206, 1.68, 20.618], [0.326, 5.574, 22.733], [3.826, 7.048, 24.117], [2.136, 0.205, 19.238], [9.079, 9.706, 23.011], [5.707, 5.519, 19.114], [7.096, 8.087, 20.459], [5.626, 4.254, 20.888], [9.066, 4.925, 18.716], [0.436, 4.262, 19.004], [9.076, 5.896, 24.55], [0.328, 1.791, 24.12], [5.58, 9.709, 23.015], [5.502, 1.783, 20.574], [5.578, 5.9, 24.547], [2.104, 6.97, 20.189], [2.144, 9.437, 20.911], [2.142, 4.162, 20.965], [7.331, 0.323, 22.722], [5.578, 3.087, 24.495], [9.079, 3.083, 24.503], [2.077, 9.712, 23.011], [2.075, 8.339, 24.483], [0.327, 8.3, 22.53], [7.329, 7.045, 24.12], [0.327, 0.326, 22.725], [9.078, 4.455, 23.028], [7.338, 3.046, 22.541], [5.574, 8.341, 24.489], [3.753, 1.636, 18.704], [3.829, 8.3, 22.531], [8.921, 9.807, 17.379], [3.478, 1.609, 16.624], [2.088, 1.686, 20.575], [7.665, 6.511, 19.381], [5.494, 0.373, 19.167], [0.315, 8.107, 16.319], [7.333, 8.295, 22.533], [3.827, 5.573, 22.734], [4.115, 4.324, 18.765], [3.832, 0.326, 22.727], [5.578, 4.461, 23.025], [2.08, 3.086, 24.495], [7.385, 1.121, 18.941], [9.028, 4.21, 20.807], [0.37, 1.507, 18.635], [0.326, 7.047, 24.117], [8.516, 7.21, 14.737], [3.772, 8.03, 20.405], [9.077, 0.64, 24.541], [8.937, 9.226, 20.677], [7.33, 5.572, 22.734], [2.075, 4.459, 23.024], [3.83, 3.048, 22.538], [9.864, 9.927, 14.082], [10.428, 1.231, 16.026], [3.33, 2.422, 13.373], [7.722, 0.78, 15.669], [3.632, 5.49, 10.973], [6.808, 8.784, 15.932], [8.771, 7.723, 16.952], [4.415, 2.76, 15.14], [0.973, 9.893, 15.388], [4.027, 7.414, 15.488], [9.403, 3.222, 17.3], [8.935, 5.76, 16.867], [3.68, 6.355, 13.179], [5.468, 6.895, 20.699], [6.608, 8.972, 18.672], [5.829, 9.968, 11.239], [5.193, 8.38, 17.076], [6.073, 5.717, 14.674], [2.153, 8.59, 14.042], [4.217, 7.076, 18.544], [2.047, 5.709, 17.737], [6.206, 6.442, 17.144]]}, "run_times": ["melt and quench of 2 cells with the learned potential PET-MAD, 64 runs (166 atoms): 2,533 to 7,048 s each on 4 vCPUs (AMD EPYC, Intel Xeon).", "r²SCAN relaxation, 128 runs (166 atoms): 292 to 1,799 s each on 16 vCPUs (AMD EPYC, Intel Xeon).", "HSE06 single point, 4 runs (166 atoms): 450 to 884 s each on 16 vCPUs (AMD EPYC, Intel Xeon)."]}